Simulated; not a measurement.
{"formula": "FeGe", "space_group": "P6/mmm", "property": "relaxed structure and ground state", "method": {"name": "r²SCAN", "program": "dft", "in_general": "The crystal is relaxed with density functional theory in a plane-wave PAW code, using r²SCAN, a meta-GGA functional, with spin. DFT starts from a learned potential's guess (PET-MAD or PET-OMat) where that lies near the starting structure, and from the starting structure too where the guess goes far. A few collinear magnetic orders are tried wherever a moment survives, and the relaxation keeps the starting symmetry unless such an order lowers it. All this is at 0 K, for perfectly ordered crystals, without zero-point energy, spin–orbit coupling, a Hubbard U or long-range dispersion forces.", "caveats": ["In our tests r²SCAN made most magnetic metals' net moments too large, a few by over half. A weak moment can be several times too large, and even a large one may not be real.", "r²SCAN puts the magnetic metals Cr, Fe and Co too low in energy beside many of their compounds, so one that has been made can seem unstable, most of all where that element is among its competing phases. In our tests, the formation energies of CoSb, Co₂P, Zr₂Co, HfCo₂, FeGe, FeSi and Cr₃Si lay about 0.1 to 0.2 eV per atom above measured ones, but those of Pt's alloys with Cr or Fe (CrPt₃, FePt, FePt₃ and Fe₃Pt) lay about as far below."]}, "notes": ["r²SCAN puts the magnetic metals Cr, Fe and Co too low in energy beside many of their compounds, so one that has been made can seem unstable, most of all where that element is among its competing phases. In our tests, the formation energies of CoSb, Co₂P, Zr₂Co, HfCo₂, FeGe, FeSi and Cr₃Si lay about 0.1 to 0.2 eV per atom above measured ones, but those of Pt's alloys with Cr or Fe (CrPt₃, FePt, FePt₃ and Fe₃Pt) lay about as far below.", "In our tests r²SCAN made most magnetic metals' net moments too large, a few by over half. A weak moment can be several times too large, and even a large one may not be real."], "structure": {"cell": {"a": 4.986, "c": 4.087}, "sites": [["Fe", "3f", 0.5, 0, 0], ["Ge", "1a", 0, 0, 0], ["Ge", "2d", "1/3", "2/3", 0.5]], "relaxed_in": "r²SCAN", "starting_structure": "a calculated one from the Materials Project", "before_relaxation": {"space_group": "P6/mmm", "cell": {"a": 4.998, "c": 4.116}, "sites": [["Fe", "3f", 0.5, 0, 0], ["Ge", "1a", 0, 0, 0], ["Ge", "2d", "1/3", "2/3", 0.5]]}}, "values": {"volume_Å3_per_atom": 14.67, "density_g_per_cm3": 7.27, "formation_energy_eV_per_atom": 0.008, "cohesive_energy_eV_per_atom": 4.26, "band_gap_eV": 0.0, "magnetic_order": "antiferromagnetic", "net_spin_moment_μB_per_formula_unit": 0.0, "largest_atomic_spin_moment_μB": 2.34}, "notes_on_the_results": {"notes": ["Relaxed FeGe: space group P6/mmm, 6 atoms in the primitive cell, 14.67 Å³ per atom, 7.27 g/cm³", "Neighbours: Fe has 4 Fe at 2.49 Å and 6 Ge (2 at 2.49 and 4 at 2.50 Å). Ge1 has 6 Fe at 2.49 Å. Ge2 has 6 Fe at 2.50 Å and 3 Ge at 2.88 Å.", "Formation energy: 0.008 eV per atom, from ferromagnetic bcc Fe (space group Im-3m) and Ge (space group Fd-3m).", "Magnetism: undecided, since the lowest states are too close to rank with confidence. One has a net moment of 2.2 μB per formula unit, and the results here are for another, which is antiferromagnetic, with no net moment. Spins are parallel out to 2.49 Å, and opposed in all of the Fe–Fe pairs at 4.09 Å and in none at 4.32 Å. The spins form alternating (001) layers, 4.1 Å apart. The moments within atomic spheres, whose radii are about 0.4 of each atom's shortest bond and so grow with it, are Fe ±2.34, Ge1 ±0.14 μB.", "This is the lowest state found from nine collinear starts. On the structure relaxed from parallel spins, rougher runs with fewer k-points give the states these energies in meV per Fe, by the share of Fe–Fe pairs that are opposed: this order (none at 2.50 Å, all at 4.12 Å and none at 4.32 Å), −4.4; parallel, 0; 1/3 at 2.50 Å, all at 4.12 Å and 2/3 at 4.32 Å, +87; 1/3 at 2.50 Å, none at 4.12 Å and 2/3 at 4.32 Å, +130. With each relaxed and with the full k-points, this state lies 0.7 meV per Fe below parallel spins. The list leaves out further states, from +132 up.", "Band gap (r²SCAN): none, so it is a metal. The density of states at the Fermi level, averaged over about 0.1 eV, is 0.64 per eV per atom."]}, "run_times": {"this_calculation": ["r²SCAN single point, 12 runs: from 4 s (6 atoms, 441 k-points, light settings) to 26 s (12 atoms, 216 k-points, spin-polarised, light settings) on 4 vCPUs, summing to 2.6 min.", "r²SCAN single point, 3 runs (12 atoms, spin-polarised, light settings): from 9 s (245 k-points) to 11 s (240 k-points) on 16 vCPUs, summing to 29 s.", "r²SCAN relaxation, 3 runs (spin-polarised, 7 steps): from 10 s (6 atoms, 576 k-points) to 28 s (12 atoms, 256 k-points) on 16 vCPUs (AMD EPYC), summing to 53 s.", "r²SCAN relaxation, 2 runs (12 atoms, spin-polarised): 39 s (320 k-points, 6 steps) and 1.7 min (256 k-points, 7 steps) on 4 vCPUs (Intel Xeon).", "r²SCAN single point with band energies (12 atoms, 600 k-points, bands at 125 k-points, spin-polarised): 23 s on 16 vCPUs (AMD EPYC).", "Together these used 48 vCPU-minutes."]}}